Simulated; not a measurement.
{"formula": "TiRuRhSn", "space_group": "F-43m", "property": "Bader charges", "method": {"name": "r²SCAN, with Bader's analysis of the density", "program": "our DFT code", "known_error": "In our tests on over 100 crystals, our DFT code's and VASP's mean charges of an element differed by 0.01 e in the median, and by about 0.3 e at most, in perchlorates, where our DFT code's match a calculation with all the electrons."}, "notes": ["A Bader charge is not an oxidation state: in a salt it's usually smaller, and in an alloy it also counts how the atoms share the space.", "Our own script averages the atoms' charges, and gives any maximum of the density on a bond between two like atoms of a non-metal or metalloid to those atoms.", "Electrons between the atoms, as in an electride, count as an atom's unless the density has a maximum there.", "The values leave out spin–orbit coupling.", "The remaining notes are on the crystal's structure and ground state.", "The magnetic orders were compared without spin–orbit coupling, which is strong on Ru and Rh, and can change which is lowest.", "r²SCAN can give a metal moments that are too large, or that the real one lacks, and can choose the wrong order."], "caution": "The crystal's structure or ground state is in some doubt; see the notes after the results.", "values": {"mean_charges_e": {"Ti": 1.48, "Ru": -0.96, "Rh": -0.97, "Sn": 0.44}, "mean_basin_volumes_Å3": {"Ti": 9.6, "Ru": 18.6, "Rh": 18.1, "Sn": 15.9}}, "structure": {"cell": {"a": 6.289}, "sites": [["Ti", "4a", 0, 0, 0], ["Ru", "4c", 0.25, 0.25, 0.25], ["Rh", "4d", 0.75, 0.75, 0.75], ["Sn", "4b", 0.5, 0.5, 0.5]], "relaxed_in": "r²SCAN", "starting_structure": "a calculated one from the Alexandria database"}, "ground_state": {"method": "r²SCAN", "program": "our DFT code", "energy_above_hull_meV_per_atom": 76, "magnetic_order": "ferromagnetic", "kind_of_order_is_decided_in_this_method": false}, "notes_on_the_results": {"notes": ["The remaining notes are on the crystal's structure and ground state.", "The search of magnetic orders also led to another form, with space group I-4m2 and 15.45 Å³ per atom, which is 30 meV per atom lower, and which the energy above the hull doesn't count."]}, "run_times": {"this_property": ["Our DFT code, r²SCAN single point with Bader charges (4 atoms, 3,456 k-points, spin-polarised): 37 s on 4 vCPUs (AMD EPYC)."]}}